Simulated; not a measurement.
{"formula": "Ba2GaSe4", "space_group": "P2_1/c", "property": "relaxed structure and ground state", "method": {"name": "vdW-DF2", "program": "VASP 6.6.1", "in_general": "The crystal is relaxed with density functional theory in VASP, a plane-wave PAW code, using vdW-DF2, a nonlocal van der Waals functional, with spin. DFT starts from a learned potential's guess (PET-MAD or PET-OMat) where that lies near the starting structure, and from the starting structure too where the guess goes far. A few collinear magnetic orders are tried wherever a moment survives, and the relaxation keeps the starting symmetry unless such an order lowers it. All this is at 0 K, for perfectly ordered crystals, without zero-point energy, spin–orbit coupling or a Hubbard U. VASP gives the energies, forces and stresses, and our own optimiser moves the atoms and the cell, with the stress corrected for the finite cutoff."}, "values": {"volume_Å3_per_atom": 33.85, "density_g_per_cm3": 4.63, "formation_energy_eV_per_atom": -1.505, "band_gap_eV": 0.86, "least_direct_gap_eV": 0.86, "magnetic_order": "none"}, "structure": {"cell": {"a": 13.654, "b": 6.657, "c": 21.594, "beta": 105.04}, "sites": [["Ba", "4e", 0.0287, 0.2328, 0.1855], ["Ba", "4e", 0.1184, 0.2375, 0.4619], ["Ba", "4e", 0.3536, 0.7424, 0.4495], ["Ba", "4e", 0.3908, 0.2353, 0.2814], ["Ga", "4e", 0.1995, 0.6832, 0.5996], ["Ga", "4e", 0.3884, 0.1739, 0.5986], ["Se", "4e", 0.0829, 0.7272, 0.1633], ["Se", "4e", 0.1101, 0.7364, 0.4813], ["Se", "4e", 0.1851, 0.0474, 0.3242], ["Se", "4e", 0.1865, 0.0749, 0.8231], ["Se", "4e", 0.2288, 0.1938, 0.125], ["Se", "4e", 0.3785, 0.7022, 0.1127], ["Se", "4e", 0.3837, 0.2462, 0.4862], ["Se", "4e", 0.4541, 0.7371, 0.3194]], "relaxed_in": "vdW-DF2", "starting_structure": "a calculated one from the Materials Project", "before_relaxation": {"space_group": "P2_1/c", "cell": {"a": 13.436, "b": 6.541, "c": 21.035, "beta": 104.29}, "sites": [["Ba", "4e", 0.0275, 0.2315, 0.1876], ["Ba", "4e", 0.1184, 0.2372, 0.462], ["Ba", "4e", 0.3542, 0.7432, 0.4515], ["Ba", "4e", 0.3932, 0.235, 0.2838], ["Ga", "4e", 0.1965, 0.6831, 0.5998], ["Ga", "4e", 0.3849, 0.1769, 0.5982], ["Se", "4e", 0.0793, 0.7272, 0.1644], ["Se", "4e", 0.1108, 0.735, 0.4827], ["Se", "4e", 0.1867, 0.0503, 0.3258], ["Se", "4e", 0.1879, 0.0802, 0.8251], ["Se", "4e", 0.2286, 0.1868, 0.1258], ["Se", "4e", 0.3726, 0.693, 0.1157], ["Se", "4e", 0.3837, 0.2453, 0.4857], ["Se", "4e", 0.4579, 0.7362, 0.3218]]}}, "notes_on_the_results": {"notes": ["Relaxed Ba₂GaSe₄: space group P2_1/c, 56 atoms in the primitive cell, 33.85 Å³ per atom, 4.63 g/cm³", "Neighbours: Ba1 has 9 Se at 3.33 to 3.95 Å. Ba2 has 8 Se at 3.32 to 3.64 Å. Ba3 has 8 Se at 3.40 to 3.73 Å [BaSe₈ triangular dodecahedron]. Ba4 has 7 Se at 3.39 to 3.54 Å. Ga1 and Ga2 have 4 Se at 2.43 to 2.58 Å [GaSe₄ tetrahedron, angles 100 to 129°]. Se1 has 1 Ga at 2.43 Å and 4 Ba (3 at 3.32 to 3.51 and 1 at 3.95 Å). Se2 has 1 Ga at 2.55 Å and 5 Ba at 3.35 to 3.64 Å. Se3 and Se4 have 1 Se at 2.51 Å and 5 Ba at 3.39 to 3.73 Å. Se5 has 2 Ga at 2.55 and 2.58 Å (113° apart) and 3 Ba (1 at 3.33, 1 at 3.48 and 1 at 3.54 Å). Se6 has 2 Ga at 2.51 and 2.53 Å (112° apart) and 2 Ba at 3.39 and 3.47 Å. Se7 and Se8 have 1 Ga at 2.46 to 2.48 Å and 4 Ba at 3.40 to 3.52 Å. The shortest Ba–Ga distance is 3.96 Å.", "Formation energy: −1.505 eV per atom, from bcc Ba (space group Im-3m), α-Ga (space group Cmce) and trigonal Se (space group P3_121).", "Magnetism: no moments survive from a start with parallel spins.", "Band gap (vdW-DF2): 0.86 eV, direct, at the zone-boundary point k = (0, 0.5, 0). Here k is in the reciprocal axes of the conventional cell."]}, "run_times": {"this_calculation": ["The learned potential PET-MAD, first guess at the structure, which DFT may not use (56 atoms): 14 s on 4 vCPUs (AMD EPYC).", "VASP, vdW-DF2 single point, 2 runs (56 atoms): 6.9 min (4 k-points, spin-polarised, light settings) and 13 min (12 k-points) on 32 vCPUs (AMD EPYC).", "The learned potential PET-OMat, finite-difference Hessian to precondition DFT's relaxation (56 atoms): 17 s on 4 vCPUs (Intel Xeon).", "VASP, vdW-DF2 relaxation (56 atoms, 6 k-points, 5 steps): 30 min on 32 vCPUs (AMD EPYC).", "VASP, vdW-DF2 single point with band energies (56 atoms, 12 k-points, bands at 113 k-points): 1.7 h on 32 vCPUs (AMD EPYC).", "Together these used 81 vCPU-hours."]}}